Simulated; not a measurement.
{"formula": "C11H12N4O", "space_group": "P-1", "property": "Bader charges", "method": {"name": "r²SCAN+rVV10, with Bader's analysis of the density", "program": "our DFT code", "known_error": "In our tests on over 100 crystals, our DFT code's and VASP's mean charges of an element differed by 0.01 e in the median, and by about 0.3 e at most, in perchlorates, where our DFT code's match a calculation with all the electrons."}, "notes": ["Sites are numbered by element in the order of the structure's list, and are given only where an element's atoms differ by 0.05 e or more.", "A Bader charge is not an oxidation state: in a salt it's usually smaller, and in an alloy it also counts how the atoms share the space.", "Our own script averages the atoms' charges, and gives any maximum of the density on a bond between two like atoms of a non-metal or metalloid to those atoms.", "The remaining notes are on the crystal's structure and ground state.", "In a crystal of molecules, the gap in r²SCAN+rVV10 was typically 35 to 45% narrower than by G₀W₀ in our tests."], "structure": {"cell": {"a": 7.414, "b": 8.287, "c": 8.352, "alpha": 99.48, "beta": 99.94, "gamma": 89.25}, "sites": [["C", "2i", -0.007, 0.2504, 0.0621], ["C", "2i", 0.088, 0.3369, 0.3666], ["C", "2i", 0.127, 0.2186, 0.9435], ["C", "2i", 0.1681, 0.2598, 0.4943], ["C", "2i", 0.1982, 0.099, 0.4183], ["C", "2i", 0.2754, 0.9624, 0.4958], ["C", "2i", 0.285, 0.3403, 0.9802], ["C", "2i", 0.2923, 0.8077, 0.4035], ["C", "2i", 0.3575, 0.6803, 0.4843], ["C", "2i", 0.3897, 0.8674, 0.7363], ["C", "2i", 0.4043, 0.709, 0.6553], ["H", "2i", 0.0554, 0.6244, 0.9287], ["H", "2i", 0.0423, 0.4604, 0.3627], ["H", "2i", 0.0541, 0.221, 0.8182], ["H", "2i", 0.1247, 0.8328, 0.9824], ["H", "2i", 0.1794, 0.0948, 0.9401], ["H", "2i", 0.204, 0.3122, 0.6225], ["H", "2i", 0.2541, 0.7894, 0.2707], ["H", "2i", 0.3695, 0.5597, 0.414], ["H", "2i", 0.4045, 0.1947, 0.8085], ["H", "2i", 0.4309, 0.8963, 0.8695], ["H", "2i", 0.4551, 0.6132, 0.7245], ["H", "2i", 0.4714, 0.6221, 0.0938], ["O", "2i", 0.2843, 0.47, 0.0789], ["N", "2i", 0.0744, 0.2258, 0.2271], ["N", "2i", 0.1404, 0.0801, 0.2549], ["N", "2i", 0.3276, 0.9918, 0.6603], ["N", "2i", 0.4221, 0.2974, 0.8974]], "relaxed_in": "r²SCAN+rVV10", "starting_structure": "a measured one from the Crystallography Open Database"}, "values": {"mean_charges_e": {"C": 0.35, "H": 0.14, "O": -1.27, "N": -1.06}, "charges_of_unlike_sites_e": {"C1": 0.37, "C2": 0.4, "C3": 0.0, "C4": -0.02, "C5": 0.52, "C6": 0.57, "C7": 1.53, "C8": -0.02, "C9": -0.04, "C10": 0.55, "C11": -0.03, "H1": 0.08, "H2": 0.1, "H3": 0.06, "H4": 0.06, "H5": 0.06, "H6": 0.08, "H7": 0.07, "H8": 0.08, "H9": 0.49, "H10": 0.05, "H11": 0.07, "H12": 0.5, "N1": -0.86, "N2": -0.7, "N3": -1.31, "N4": -1.37}, "mean_basin_volumes_Å3": {"C": 9.5, "H": 5.7, "O": 17.4, "N": 14.1}}, "ground_state": {"method": "r²SCAN+rVV10", "program": "our DFT code", "energy_above_hull_meV_per_atom": 188, "magnetic_order": "none"}, "notes_on_the_results": {"notes": ["The remaining notes are on the crystal's structure and ground state.", "Its volume ends 7% smaller than in the measured structure from which it began. The calculation leaves out thermal and zero-point expansion."]}, "run_times": {"this_property": ["Our DFT code, r²SCAN+rVV10 single point with Bader charges (56 atoms, 90 k-points): 57 s on 16 vCPUs (Intel Xeon)."]}}